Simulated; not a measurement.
{"formula": "Pd8Al2Bi", "space_group": "Cm", "property": "plasma frequency and Fermi velocity", "method": {"name": "r²SCAN", "program": "The DFT code and BoltzTraP2 26.3.1", "known_error": "In our tests on 28 metals, its plasma frequencies missed the measured ones by 13% in the median and were mostly too high, most of all in the magnets Fe and FeSn, at 1.7 and 2.6 times the measured."}, "notes": ["BoltzTraP2 interpolated the bands from 884 irreducible k-points. The sums over the Fermi surface are at 300 K, without spin–orbit coupling. The plasma frequency is Drude's, unscreened. All electrons are taken to have one mean free path λ, which isn't calculated. Correlations that make electrons heavier are left out."], "structure": {"cell": {"a": 7.478, "b": 12.9, "c": 4.341, "beta": 123.01}, "sites": [["Pd", "2a", 0, 0, 0], ["Pd", "2a", 0.2678, 0, 0.7339], ["Pd", "4b", 0.1333, 0.3674, 0.0666], ["Pd", "4b", 0.3006, 0.1621, 0.231], ["Pd", "4b", 0.3526, 0.296, 0.7767], ["Al", "4b", 0.0492, 0.1634, 0.4707], ["Bi", "2a", 0.5773, 0, 0.5145]], "relaxed_in": "r²SCAN", "starting_structure": "a calculated one from the Alexandria database"}, "values": {"plasma_frequency_eV": 4.11, "rms_fermi_velocity_1e5_m_per_s": 5.05, "resistivity_times_mean_free_path_1e-16_ohm_m2": 15.5, "lowest_plasma_frequency_eV": 3.82, "highest_plasma_frequency_eV": 4.58, "resistivity_times_mean_free_path_along_best_axis_1e-16_ohm_m2": 12.9, "resistivity_times_mean_free_path_along_worst_axis_1e-16_ohm_m2": 17.8}, "ground_state": {"method": "r²SCAN", "program": "dft", "energy_above_hull_meV_per_atom": 80, "magnetic_order": "none"}, "notes_on_the_results": {"notes": ["The plasma frequency is 4.58 eV at 11° from c, 3.88 at 11° from the normal to the bc plane and 3.82 along b, with a root mean square of 4.11. On their own k-mesh, these sums have 0.41 states per eV and atom at the Fermi level.", "The resistivity times λ is 12.9 × 10⁻¹⁶ Ω m² at 11° from c, 16.7 along b and 17.8 at 11° from the normal to the bc plane, with a harmonic mean of 15.5."]}, "run_times": {"this_property": ["r²SCAN single point with band energies, 5 runs (11 atoms, 243 k-points): from 18 s (bands at 139 k-points) to 40 s (bands at 320 k-points) on 16 vCPUs (AMD EPYC), summing to 2.6 min.", "BoltzTraP2, band interpolation and Boltzmann transport, 3 runs (11 atoms, 6 bands): from 6 s (139 irreducible k-points) to 7 s (884 irreducible k-points) on 4 vCPUs (Intel Xeon), summing to 19 s.", "Together these used 43 vCPU-minutes."]}}